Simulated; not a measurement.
{"material": "amorphous SiO₂/largely crystalline HfO₂ with an oxide layer of 50% Be and 50% V", "family": "dipole layers between amorphous silica and largely crystalline hafnia", "design": {"dopant": "V", "codopant": "Be", "share": 50}, "added_cations_1e14_per_cm2": {"Be": 3.63, "V": 3.63}, "method": "Learned potentials made this structure. NEP89 quenched the two films, and PET-MAD relaxed them, and then, with every mass set to 25 u, melted the middle of the stack at 5000 K, held it at 3200 K for 4.5 ps, cooled it to 1400 K in 9 ps and then to 100 K, and relaxed it. r²SCAN at 500 eV (PAW, Γ point, dipole correction) then relaxed it for up to 12 steps, towards 0.12 eV/Å. Atoms tagged 0 stayed where the potentials put them, and those tagged 2 moved as one body. The undoped stacks' and crystalline oxides' values were calculated beforehand in the DFT code, with the same PAW files. A threshold shift is the vacuum step of a blank, which is the same stack with a layer of HfO₂, less this stack's.", "check_against_measurements": "This method missed its check: for six elements, differences between mean shifts were 0.32 V off, where 0.25 was allowed and predicting no change gives 0.44. That supports a large change's direction, and not its size. The other quantities are unchecked. No measured shift was compared for Be. No measured shift was compared for V.", "limits": "There is no silicon channel, gate metal or fixed charge, and the layer was put at the interface by hand. The potentials have no explicit long-range electrostatics. PET-MAD's energies favour large dipoles more than r²SCAN's do, so it probably exaggerates differences between layers. The slab's free faces can set its gap. The melt's height is fixed by an assumed volume for each oxide, which the added thickness mostly repeats.", "note": "This is one small glass. Its step scatters from glass to glass by 0.6 to 1.2 V, depending on the layer, so only the mean of many is a prediction. A state's shares are as the DFT code divides it among the atoms, and another division would give other shares.", "zero_of_the_shifts": "The blank only adds HfO₂ to HfO₂, which should shift nothing, yet its vacuum step lies 0.26 ± 0.05 V from that of the stack with no layer, for an unknown cause. So the zero of these shifts is unsure by about that much, and those from the blank were mostly more negative than the measured ones.", "threshold_shift_of_all_cells_V": {"mean": 0.004, "standard_error": 0.084, "cells": 123, "mean_from_the_stack_with_no_layer": 0.261}, "r2SCAN": {"vacuum_step_hafnia_less_silica_eV": -1.107, "slab_gap_eV": 2.406, "highest_filled_state_shares": {"O": 0.95, "Si": 0.0, "Hf": 0.05, "V": 0.0, "Be": 0.0}, "lowest_empty_state_shares": {"O": 0.26, "Si": 0.01, "Hf": 0.03, "V": 0.7, "Be": 0.0}, "threshold_shift_V": -0.038, "largest_force_left_eV_per_angstrom": 0.031, "dopants": {"Be": {"effective_coordination_number": 3.55, "oxygen_bond_angstrom": 1.608, "share_of_its_oxygens_on_Si": 0.3, "share_of_its_oxygens_on_Hf": 0.6}, "V": {"effective_coordination_number": 3.98, "oxygen_bond_angstrom": 1.737, "share_of_its_oxygens_on_Si": 0.24, "share_of_its_oxygens_on_Hf": 0.65}}, "Si_O_Si_bridges": 44, "oxygens_on_one_Si": 8, "O_O_bonds": 0}, "structure_from_the_learned_potentials": {"cell_angstrom": [10.5, 10.5, 29.0], "elements": "O O O O O O O O O Si O O Si Si O Si Si Si O O O O O O O Si O O O O O Si O O O O O O O O O O Si Si Si O Si O O O Si O O O Si Si O O Si Si Si O Si O Si Si O O Si O Si Si O Hf O O Hf Hf Hf O O Hf Hf O O O O Hf O O O O Hf Hf Hf Hf Hf O O O O Hf Hf O O O Hf O Hf O O O Hf Hf O O Hf O O Hf O Hf O O O Hf Hf O O O O O O Hf O O O O O O O O O O O O V Be O O O O O O O V O O O Be Be V Be O V O", "tags": "0110111011010100010100100010011100100001110011011111110100010000010011112111221212211112112211111122211222221222112122222212122111112212221211111111111111111111111111", "positions_angstrom": [[2.528, 2.356, 7.896], [4.976, 9.164, 10.286], [0.859, 1.497, 9.863], [9.384, 2.866, 5.623], [3.954, 1.799, 13.215], [0.467, 4.804, 11.887], [1.218, 9.359, 13.607], [5.701, 1.542, 8.281], [4.303, 2.198, 10.606], [1.467, 8.016, 9.956], [9.777, 0.232, 5.893], [0.368, 7.005, 10.531], [1.121, 2.605, 8.67], [8.22, 0.838, 14.408], [4.651, 5.591, 5.353], [5.046, 5.304, 8.507], [5.757, 1.38, 6.668], [10.288, 0.146, 9.529], [10.267, 6.33, 7.709], [7.752, 1.136, 12.867], [6.161, 8.542, 8.011], [0.676, 4.146, 8.513], [10.199, 8.109, 19.207], [8.3, 8.687, 6.341], [2.06, 7.514, 8.494], [2.782, 2.344, 6.277], [3.026, 0.145, 11.425], [6.246, 7.569, 5.568], [6.214, 5.723, 7.476], [9.014, 0.505, 10.474], [0.855, 9.501, 9.95], [9.972, 5.836, 11.172], [2.756, 3.814, 5.589], [6.211, 10.37, 6.194], [9.528, 2.682, 11.716], [10.495, 1.789, 7.828], [9.468, 9.701, 8.347], [2.093, 6.323, 6.184], [4.251, 1.66, 6.055], [4.26, 8.822, 12.821], [1.862, 2.595, 11.946], [8.769, 6.416, 12.068], [6.706, 8.83, 6.514], [8.045, 3.649, 6.209], [3.736, 9.204, 11.336], [7.005, 2.174, 10.572], [3.29, 5.213, 6.172], [9.258, 8.926, 12.243], [0.204, 3.262, 13.979], [5.073, 6.62, 9.502], [3.231, 1.717, 11.734], [5.555, 4.005, 9.317], [7.29, 7.97, 10.448], [7.13, 7.251, 15.976], [1.117, 7.121, 7.223], [8.313, 1.638, 11.408], [1.428, 1.684, 5.628], [7.371, 4.934, 5.381], [9.78, 4.975, 8.475], [0.411, 3.257, 12.381], [6.162, 5.963, 5.87], [6.855, 2.518, 6.233], [9.676, 9.382, 6.776], [8.59, 4.231, 7.649], [10.389, 1.69, 6.197], [5.906, 8.044, 9.54], [3.717, 4.89, 7.702], [0.492, 8.458, 6.531], [8.064, 7.866, 11.896], [9.189, 5.142, 9.936], [5.649, 2.431, 9.684], [10.14, 9.108, 13.644], [3.528, 9.043, 23.647], [4.968, 6.688, 16.428], [4.784, 2.18, 15.773], [8.843, 4.898, 15.076], [1.779, 2.642, 23.217], [1.78, 7.891, 23.214], [3.174, 10.008, 17.521], [7.031, 6.602, 23.583], [2.011, 3.736, 18.246], [3.528, 5.227, 22.116], [5.279, 7.89, 23.215], [5.782, 6.584, 18.313], [9.567, 10.464, 14.359], [5.534, 3.254, 18.554], [7.255, 5.252, 20.015], [0.033, 10.478, 22.116], [3.298, 10.424, 15.503], [1.61, 0.341, 18.449], [0.027, 3.793, 23.64], [5.278, 9.358, 21.827], [1.927, 2.098, 19.459], [5.079, 1.554, 19.52], [6.901, 4.677, 18.167], [10.386, 9.724, 18.179], [9.129, 6.558, 15.87], [1.425, 8.826, 17.047], [0.03, 6.603, 23.583], [3.53, 1.353, 23.589], [1.78, 4.107, 21.825], [5.492, 8.239, 19.424], [3.876, 3.621, 17.112], [8.782, 9.362, 21.823], [1.781, 1.38, 21.635], [8.782, 6.632, 21.629], [8.779, 2.64, 23.209], [0.03, 9.045, 23.641], [8.828, 1.63, 19.519], [7.026, 3.791, 23.636], [5.276, 1.378, 21.629], [7.03, 1.352, 23.58], [8.797, 6.855, 19.627], [10.47, 4.355, 18.201], [5.279, 6.63, 21.631], [7.287, 8.248, 19.932], [5.278, 2.641, 23.21], [8.779, 4.11, 21.822], [8.785, 1.382, 21.627], [0.029, 5.226, 22.115], [1.782, 6.629, 21.631], [7.03, 10.475, 22.114], [10.153, 0.161, 19.987], [3.529, 3.794, 23.642], [0.032, 2.82, 19.587], [7.028, 5.227, 22.114], [3.529, 10.476, 22.12], [10.311, 5.418, 19.908], [4.915, 6.381, 14.217], [5.236, 8.6, 15.354], [5.585, 4.754, 16.524], [4.243, 10.032, 19.47], [1.782, 9.355, 21.823], [8.781, 7.893, 23.211], [6.984, 0.831, 19.854], [3.529, 6.602, 23.586], [0.03, 1.352, 23.586], [5.277, 4.108, 21.82], [3.591, 2.566, 20.344], [7.03, 9.043, 23.64], [9.233, 0.869, 17.664], [3.723, 8.024, 17.621], [8.686, 5.821, 17.814], [10.439, 3.095, 16.413], [0.552, 6.117, 16.862], [8.455, 3.238, 18.072], [3.453, 1.712, 14.888], [9.117, 2.2, 16.795], [9.796, 7.805, 14.527], [6.15, 9.32, 17.697], [2.404, 7.258, 15.18], [6.92, 8.007, 13.049], [1.58, 1.284, 14.78], [7.17, 10.369, 15.24], [3.648, 1.585, 17.945], [5.349, 7.921, 13.812], [8.757, 8.856, 16.976], [2.721, 8.034, 10.944], [2.623, 3.246, 15.509], [9.462, 3.502, 14.998], [1.065, 2.715, 15.244], [2.044, 7.077, 16.703], [1.876, 10.296, 14.586], [3.257, 5.667, 16.992], [7.178, 9.022, 16.386], [8.458, 2.183, 15.283]]}, "structure_after_r2SCAN": {"cell_angstrom": [10.5, 10.5, 29.0], "elements": "O O O O O O O O O Si O O Si Si O Si Si Si O O O O O O O Si O O O O O Si O O O O O O O O O O Si Si Si O Si O O O Si O O O Si Si O O Si Si Si O Si O Si Si O O Si O Si Si O Hf O O Hf Hf Hf O O Hf Hf O O O O Hf O O O O Hf Hf Hf Hf Hf O O O O Hf Hf O O O Hf O Hf O O O Hf Hf O O Hf O O Hf O Hf O O O Hf Hf O O O O O O Hf O O O O O O O O O O O O V Be O O O O O O O V O O O Be Be V Be O V O", "tags": "0110111011010100010100100010011100100001110011011111110100010000010011112111221212211112112211111122211222221222112122222212122111112212221211111111111111111111111111", "positions_angstrom": [[2.528, 2.356, 7.896], [5.023, 9.137, 10.306], [0.874, 1.474, 9.846], [9.384, 2.866, 5.623], [3.991, 1.707, 13.162], [0.484, 4.771, 11.898], [1.301, 9.295, 13.524], [5.701, 1.542, 8.281], [4.328, 2.184, 10.577], [1.483, 7.996, 9.964], [9.777, 0.232, 5.893], [0.405, 6.96, 10.533], [1.121, 2.605, 8.67], [8.287, 0.768, 14.342], [4.651, 5.591, 5.353], [5.046, 5.304, 8.507], [5.757, 1.38, 6.668], [10.299, 0.126, 9.529], [10.267, 6.33, 7.709], [7.777, 1.095, 12.824], [6.161, 8.542, 8.011], [0.676, 4.146, 8.513], [10.289, 7.945, 19.064], [8.3, 8.687, 6.341], [2.06, 7.514, 8.494], [2.782, 2.344, 6.277], [3.042, 0.114, 11.356], [6.246, 7.569, 5.568], [6.214, 5.723, 7.476], [9.017, 0.493, 10.449], [0.852, 9.471, 9.953], [9.994, 5.804, 11.178], [2.756, 3.814, 5.589], [6.211, 10.37, 6.194], [9.554, 2.663, 11.683], [10.495, 1.789, 7.828], [9.468, 9.701, 8.347], [2.093, 6.323, 6.184], [4.251, 1.66, 6.055], [4.275, 8.817, 12.825], [1.91, 2.576, 11.882], [8.782, 6.396, 12.055], [6.706, 8.83, 6.514], [8.045, 3.649, 6.209], [3.763, 9.177, 11.328], [7.032, 2.187, 10.549], [3.29, 5.213, 6.172], [9.336, 8.888, 12.156], [0.29, 3.125, 13.93], [5.079, 6.615, 9.502], [3.262, 1.678, 11.688], [5.561, 4.006, 9.307], [7.344, 7.931, 10.389], [7.243, 7.148, 15.866], [1.117, 7.121, 7.223], [8.329, 1.629, 11.379], [1.428, 1.684, 5.628], [7.371, 4.934, 5.381], [9.78, 4.975, 8.475], [0.453, 3.207, 12.337], [6.162, 5.963, 5.87], [6.855, 2.518, 6.233], [9.676, 9.382, 6.776], [8.59, 4.231, 7.649], [10.389, 1.69, 6.197], [5.934, 8.026, 9.534], [3.717, 4.89, 7.702], [0.492, 8.458, 6.531], [8.114, 7.858, 11.837], [9.204, 5.118, 9.942], [5.67, 2.435, 9.673], [10.222, 9.05, 13.558], [3.615, 8.846, 23.52], [5.079, 6.569, 16.333], [4.879, 2.086, 15.689], [8.971, 4.81, 14.963], [1.866, 2.446, 23.09], [1.867, 7.694, 23.088], [3.273, 9.892, 17.427], [7.118, 6.405, 23.456], [2.116, 3.618, 18.172], [3.615, 5.03, 21.989], [5.366, 7.694, 23.088], [5.904, 6.457, 18.2], [9.641, 10.41, 14.254], [5.594, 3.156, 18.459], [7.342, 5.082, 19.891], [0.12, 10.281, 21.989], [3.416, 10.295, 15.395], [1.714, 0.2, 18.381], [0.114, 3.596, 23.513], [5.365, 9.161, 21.7], [2.02, 1.961, 19.379], [5.175, 1.431, 19.41], [6.999, 4.531, 18.044], [10.497, 9.583, 18.073], [9.247, 6.458, 15.772], [1.549, 8.718, 16.929], [0.117, 6.407, 23.456], [3.618, 1.156, 23.462], [1.867, 3.91, 21.698], [5.576, 8.102, 19.323], [3.969, 3.517, 17.022], [8.869, 9.165, 21.696], [1.869, 1.183, 21.508], [8.87, 6.436, 21.502], [8.866, 2.444, 23.083], [0.117, 8.848, 23.514], [8.924, 1.481, 19.404], [7.114, 3.594, 23.509], [5.363, 1.182, 21.502], [7.118, 1.155, 23.453], [8.879, 6.711, 19.51], [10.59, 4.224, 18.114], [5.366, 6.433, 21.504], [7.365, 8.102, 19.851], [5.365, 2.444, 23.083], [8.866, 3.913, 21.695], [8.872, 1.185, 21.5], [0.116, 5.03, 21.988], [1.869, 6.432, 21.505], [7.117, 10.278, 21.987], [10.229, -0.012, 19.871], [3.616, 3.597, 23.516], [0.125, 2.673, 19.487], [7.116, 5.03, 21.988], [3.616, 10.279, 21.994], [10.396, 5.276, 19.803], [5.023, 6.335, 14.105], [5.34, 8.516, 15.323], [5.677, 4.64, 16.402], [4.333, 9.902, 19.373], [1.869, 9.158, 21.696], [8.868, 7.697, 23.084], [7.072, 0.711, 19.708], [3.616, 6.405, 23.46], [0.117, 1.155, 23.46], [5.364, 3.911, 21.694], [3.685, 2.434, 20.254], [7.117, 8.846, 23.513], [9.357, 0.738, 17.548], [3.834, 7.906, 17.52], [8.782, 5.689, 17.696], [10.528, 2.989, 16.343], [0.662, 6.008, 16.769], [8.538, 3.088, 17.976], [3.535, 1.59, 14.837], [9.207, 2.086, 16.72], [9.876, 7.742, 14.434], [6.276, 9.195, 17.625], [2.496, 7.141, 15.072], [6.968, 8.072, 12.978], [1.659, 1.152, 14.836], [7.256, 10.286, 15.177], [3.743, 1.454, 17.846], [5.412, 7.899, 13.752], [8.872, 8.739, 16.858], [2.75, 8.006, 10.935], [2.706, 3.145, 15.434], [9.559, 3.402, 14.938], [1.157, 2.605, 15.197], [2.156, 6.963, 16.602], [1.964, 10.178, 14.548], [3.362, 5.563, 16.91], [7.283, 8.911, 16.294], [8.535, 2.105, 15.222]]}, "run_times": ["melt and quench of 2 cells with the learned potential PET-MAD, 64 runs (166 atoms): 1,975 to 5,824 s each on 4 vCPUs (AMD EPYC, Intel Xeon).", "r²SCAN relaxation, 127 runs (166 atoms): 112 to 1,187 s each on 16 vCPUs (AMD EPYC, Intel Xeon).", "HSE06 single point, 4 runs (166 atoms): 580 to 856 s each on 16 vCPUs (AMD EPYC, Intel Xeon)."]}